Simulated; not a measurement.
{"formula": "Cu4MnCl6F", "space_group": "F-43m", "property": "orbital make-up of the electronic states", "method": {"name": "r²SCAN+U (U = 1.7 eV on Mn), with Löwdin's projections of the states", "program": "our DFT code", "known_error": "In our tests on eleven compounds of Cr to Ni, VASP's U, which acts on other orbitals than our DFT code's, gave the d states 1 to 9 points more of the valence edge, in one made the lowest empty state another band's, and moved the d states' centre up by up to 0.4 eV and the anion's p down by up to 0.6 in the five where those were compared, while another choice of orbitals often changes a share by 10 to 60% of itself."}, "notes": ["Our DFT code projects the states on free atoms' orbitals, made orthogonal by Löwdin's method, and our own script averages over energy, so counts and shares are approximate.", "A shell's centre is the mean energy of the middle 80% of its filled states, over all its element's atoms, and its marks are the means around their 10% and 90% points. Its count includes its share of the bonds, so a formally empty shell has one too.", "What a shell has below the lowest energy that is counted, as in the 2s bands of N, O and F, is left out, so its count can be short.", "Energies are from the Fermi level, and states are counted down to −12 eV. A shell may have gaps between its marks, so its centre is a mean and needn't be a level. Weight in a distant band can pull a mark far out, and the centre too.", "The U lowers the filled states of the shell that it acts on and raises the empty ones, so these figures depend on its size.", "Densities of states are of both spins, and are converged to about 5%, except beside narrow peaks and in dips. Those at the Fermi level are averaged over about 0.1 eV, so beside a steep edge they take in its tail.", "The rest of the states lies in shells that aren't named, such as most elements' outer s, or in no orbital, as between the atoms. Most metals' empty p shells aren't projected on, so their neighbours' counts and shares take in part of that weight.", "The remaining notes are on the crystal's structure and ground state.", "r²SCAN binds monovalent Cu in halides too weakly against divalent Cu and the metal, by 0.3 to 0.5 eV for each Cu atom in our tests against measurement. So it makes the real CuCl, CuBr and CuI unstable, and halides with less Cu too stable.", "r²SCAN+U can choose the wrong magnetic order, or give one to a crystal that really has none."], "caution": "The crystal's structure or ground state is in some doubt; see the notes after the results.", "structure": {"cell": {"a": 10.232}, "sites": [["Cu", "16e", 0.3706, 0.3706, 0.3706], ["Mn", "4a", 0, 0, 0], ["Cl", "24f", 0.2447, 0, 0], ["F", "4c", 0.25, 0.25, 0.25]], "relaxed_in": "r²SCAN+U (U = 1.7 eV on Mn)", "starting_structure": "a calculated one, made by putting other elements into a structure from the Materials Project or the Crystallography Open Database and relaxing it with the learned potential PET-OMat"}, "values": {"filled_shells": {"Cu 3d": {"electrons_per_atom": 9.7, "centre_eV": -1.05, "lower_mark_eV": -3.1, "upper_mark_eV": -0.4}, "Mn 3d": {"electrons_per_atom": 5.2, "centre_eV": -4.08, "lower_mark_eV": -5.7, "upper_mark_eV": -2.2}, "Cl 3p": {"electrons_per_atom": 5.6, "centre_eV": -4.17, "lower_mark_eV": -5.7, "upper_mark_eV": -1.5}, "F 2p": {"electrons_per_atom": 5.7, "centre_eV": -6.0, "lower_mark_eV": -6.3, "upper_mark_eV": -3.6}}, "states_at_the_fermi_level_per_eV_per_atom": 0.67, "mean_states_per_eV_per_atom_in_ranges_from_the_fermi_level": {"−1.5 to 0 eV": 2.15, "−0.3 to 0 eV": 0.76, "0 to 0.3 eV": 0.27, "0 to 1.5 eV": 0.054}, "shares_at_the_fermi_level_percent": {"Cu 3d": 70, "Cl 3p": 24, "Mn 3d": 3, "F 2p": 2, "the rest": 1}, "states_at_the_fermi_level_per_eV_per_atom_of_its_element": {"Cu 3d": 1.4, "Mn 3d": 0.21, "Cl 3p": 0.32, "F 2p": 0.17}}, "ground_state": {"method": "r²SCAN+U", "program": "our DFT code", "energy_above_hull_meV_per_atom": 113, "magnetic_order": "ferromagnetic"}, "notes_on_the_results": {"notes": ["Within 1.5 eV of the Fermi level the density of states, per eV and atom and averaged over about 0.1 eV, is highest (3.23) at −1.20 eV. It stays above half of that from −1.48 to −0.33 eV. Within 1.5 eV of the Fermi level it is lowest (0.000) at +0.95 eV.", "The remaining notes are on the crystal's structure and ground state.", "The Mn ions lie on a symmetry axis and, by a rough count from the net moment, may have their d level partly filled. Uniform strains that split it led to no clearly lower state, but no run started from a Jahn–Teller distortion that alternates from ion to ion. So r²SCAN+U could have missed a gap that needs such a distortion, or an order of the orbitals or charges.", "The electrons with a U may settle in several states, and this is the lowest that a search found in this cell.", "The ground state's Fermi level lies less than 0.1 eV below a gap of about 1.8 eV, with 1 hole between them for every 12 atoms.", "The crystal comes out as a metal with its U, which suits insulators: a U favours moments, and an order of charges or orbitals that would open a gap can be missed."]}, "run_times": {"this_property": ["Our DFT code, r²SCAN+U single point with density of states (12 atoms, 6×6×6 k-mesh, 11×11×11 k-mesh for the density of states, spin-polarised): 51 s on 16 vCPUs (Intel Xeon)."]}}